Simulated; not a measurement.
{"material": "V(110) on AlF₃(01−12) (rhombohedral trifluoride structure)", "family": "metal films on oxides and halides", "design": {"metal": "V(110)", "substrate": "AlF3(01-12)"}, "interface": "V(110) on AlF₃(01−12) (rhombohedral trifluoride structure)", "metal_structure": "bcc", "model": "A clean film on a clean face, at 0 K. It is strained to a common cell with at least six of its atoms to a layer, and never to a smaller one or a multiple of that, even where the two lattices match, so it usually meets the face at many different sites. The work of adhesion is the work to part them, or twice the metal's surface energy if that is less. The contact angle follows from it by the Young–Dupré equation.", "method": "r²SCAN+rVV10 with PAW at 450 eV, in the DFT code. The learned potential PET-MAD searched for the face's reconstruction and the film's placing, and DFT relaxed the lowest that it found, with the ceramic's lower half held and the film's outer layers rigid. There is no dipole correction. Each material's crystal and surface energy, and an insulator's band edges, were calculated once beforehand, and aren't among this design's timed runs.", "check_against_measurements": {"summary": "The work of adhesion was compared with published wetting, mostly read at second hand (Harding 1970, Ogino 1973, Li 1992, Gladkikh 2015, and others). Nearly all is of liquid drops, whose works were divided by 0.78, the median ratio of the liquids' measured tensions to the calculated surface energies. On 46 pairs, changes were 0.73 J/m² off, against 0.84 for predicting none, but changes of substrate alone were no better than predicting none, and Fe, Co and Ni on silica came out about 1 J/m² too low. So the least change is supported only for a change of metal. A single contact angle, fitted to all pairs, does better, at 0.60. Pairs that reacted in the laboratory were left out, though some are allowed here, such as Ti on MgO. The angle was not scored, and the height and the barrier are unchecked. Three pairs that were found later, on Y₂O₃ and BaTiO₃, were missed by 0.4 to 0.6 J/m², and leave those figures nearly as they are. Only 16 of the listed crystals were compared, so the rest are unchecked, as are films of Sb, Bi and compounds.", "properties": {"work of adhesion": {"bar": "missed, with an error in a change of 0.73 J/m² where at most 0.45 was allowed, and 73% of signs right where 80% were needed", "least_change_taken_as_resolved": "0.8 J/m²"}}, "failed": {"a work of adhesion's change between two substrates": "an error in a change of 0.68 J/m², against a bar of 0.45 and 0.60 for predicting no change"}}, "warnings": ["This face is polar, so half of its outermost plane was moved to the slab's other side. A real one may be compensated otherwise."], "work_of_adhesion_J_per_m2": 1.1, "work_to_part_J_per_m2": 1.1, "work_to_part_before_sides_relax_J_per_m2": 2.08, "work_to_part_by_PET_MAD_J_per_m2": 0.73, "given_back_as_sides_relax_J_per_m2": {"film": 0.08, "ceramic": 0.9}, "contact_angle_degrees": 128, "metal_surface_energy_J_per_m2": 2.92, "ceramic_surface_energy_mean_of_both_faces_J_per_m2": 1.2, "first_layer_above_highest_ceramic_atom_angstrom": 1.42, "first_layer_to_nearest_ceramic_atom": {"V–F": {"least_angstrom": 2.05, "mean_angstrom": 2.37, "film_atoms": 12, "film_atoms_near_the_least": 9, "near_means_within_angstrom": 0.35}, "V–Al": {"least_angstrom": 3.25, "mean_angstrom": 3.45, "film_atoms": 12, "film_atoms_near_the_least": 9, "near_means_within_angstrom": 0.35}}, "in_the_top_angstrom_of_a_cell_of_the_bare_face": "1 F", "area_angstrom2": 72.1, "film_principal_strains": [-0.0119, -0.0295], "angle_as_laid_between_film_shortest_in_plane_bond_and_face_shortest_repeat_degrees": 19.2, "k_mesh": [5, 2, 1], "electron_barrier_with_HSE06_edges_eV": 3.22, "ceramic_HSE06_gap_on_its_mesh_eV": 10.71, "barrier_range_over_the_middle_atoms_eV": 1.21, "barrier_definition": "The bulk's HSE06 conduction edge, lined up on the electrostatic potential at the slab's middle atoms, less the slab's r²SCAN+rVV10 Fermi level. The range is the span of those atoms' line-ups. That span is between single sites of a thin, relaxed slab, and isn't the mean's error. In 173 test designs the innermost atoms alone moved the mean by at most about 0.25 eV.", "bulk_HSE06_and_r2SCAN_edges_seconds_on_16_CPUs": 45, "crystals": ["AlF₃ is indexed in R-3c, with a = 4.802 Å, c = 12.491 Å, as DFT relaxed it. It started from the Crystallography Open Database's entry 1000467, which PET-MAD relaxed first."], "structure_relaxed_by_PET_MAD": {"cell_angstrom": [[0.0, 5.002, 0.0], [-14.405, 0.0, 0.0], [0.0, 0.0, 29.319]], "elements": ["F", "F", "F", "F", "F", "F", "F", "F", "F", "Al", "Al", "Al", "Al", "Al", "Al", "F", "F", "F", "F", "F", "F", "F", "F", "F", "F", "F", "F", "F", "F", "F", "F", "F", "F", "Al", "Al", "Al", "Al", "Al", "Al", "F", "F", "F", "F", "F", "F", "F", "F", "F", "F", "F", "F", "F", "F", "F", "F", "F", "F", "Al", "Al", "Al", "Al", "Al", "Al", "F", "F", "F", "F", "F", "F", "F", "F", "F", "V", "V", "V", "V", "V", "V", "V", "V", "V", "V", "V", "V", "V", "V", "V", "V", "V", "V", "V", "V", "V", "V", "V", "V", "V", "V", "V", "V", "V", "V", "V", "V", "V", "V", "V", "V", "V", "V", "V", "V", "V", "V", "V", "V", "V", "V", "V", "V"], "positions_angstrom": [[-6.719, 2.199, 5.5], [-1.917, 2.199, 5.5], [-11.52, 2.199, 5.5], [-8.314, 0.629, 6.813], [-3.512, 0.629, 6.813], [-13.115, 0.629, 6.813], [-8.71, 3.173, 6.856], [-3.908, 3.173, 6.856], [-13.511, 3.173, 6.856], [-9.601, 4.584, 7.382], [-4.8, 4.584, 7.382], [-14.403, 4.584, 7.382], [-7.235, 2.1, 7.082], [-2.433, 2.1, 7.082], [-12.036, 2.1, 7.082], [-6.246, 3.596, 7.564], [-1.445, 3.596, 7.564], [-11.048, 3.596, 7.564], [-5.834, 0.99, 7.54], [-1.032, 0.99, 7.54], [-10.636, 0.99, 7.54], [-7.662, 2.004, 8.924], [-2.861, 2.004, 8.924], [-12.464, 2.004, 8.924], [-9.056, 4.514, 9.027], [-4.255, 4.514, 9.027], [-13.858, 4.514, 9.027], [-5.759, 2.928, 10.357], [-0.957, 2.928, 10.357], [-10.56, 2.928, 10.357], [-6.245, 0.427, 10.357], [-1.443, 0.427, 10.357], [-11.046, 0.427, 10.357], [-7.202, 1.911, 10.707], [-2.401, 1.911, 10.707], [-12.004, 1.911, 10.707], [-9.603, 4.412, 10.707], [-4.802, 4.412, 10.707], [0.0, 4.412, 10.707], [-8.167, 3.388, 11.101], [-3.364, 3.389, 11.094], [-12.968, 3.384, 11.102], [-8.651, 0.894, 11.081], [-3.844, 0.893, 11.082], [-13.444, 0.889, 11.097], [-5.284, 4.328, 12.432], [-0.509, 4.298, 12.424], [-10.113, 4.33, 12.438], [-6.756, 1.781, 12.483], [-1.984, 1.817, 12.513], [-11.521, 1.809, 12.496], [-8.132, 0.189, 13.911], [-3.356, 0.223, 13.969], [-12.912, 0.21, 13.867], [-8.692, 2.677, 13.83], [-3.849, 2.746, 13.986], [-13.436, 2.721, 13.889], [-9.593, 4.198, 14.107], [-4.831, 4.23, 14.113], [0.027, 4.218, 14.085], [-7.224, 1.719, 14.282], [-2.386, 1.717, 14.327], [-11.981, 1.71, 14.28], [-6.306, 3.269, 14.415], [-1.39, 3.214, 14.535], [-11.048, 3.244, 14.518], [-5.714, 0.76, 14.498], [-0.905, 0.697, 14.46], [-10.488, 0.695, 14.563], [-9.134, 3.922, 15.903], [-4.702, 4.196, 15.943], [-13.987, 4.254, 15.895], [-10.709, 6.504, 17.459], [-8.185, 7.401, 17.276], [-10.655, 3.991, 17.44], [-8.146, 5.048, 17.382], [-5.87, 5.742, 17.218], [-3.355, 6.53, 17.548], [-1.054, 7.348, 17.517], [-5.868, 8.114, 17.422], [-3.339, 4.0, 17.424], [-1.055, 4.924, 17.331], [-13.008, 5.743, 17.393], [-12.97, 8.159, 17.349], [-11.808, 7.36, 19.52], [-9.405, 8.206, 19.482], [-11.812, 4.851, 19.501], [-9.41, 5.708, 19.498], [-7.013, 6.547, 19.488], [-4.622, 7.358, 19.508], [-2.202, 8.2, 19.532], [-7.008, 4.049, 19.464], [-4.63, 4.855, 19.488], [-2.199, 5.692, 19.531], [0.203, 6.521, 19.504], [0.198, 4.022, 19.494], [-10.608, 6.529, 21.715], [-8.207, 7.362, 21.715], [-10.608, 4.028, 21.715], [-8.207, 4.861, 21.715], [-5.806, 5.695, 21.715], [-3.405, 6.529, 21.715], [-1.004, 7.362, 21.715], [-5.806, 8.196, 21.715], [-3.405, 4.028, 21.715], [-1.004, 4.861, 21.715], [-13.008, 5.695, 21.715], [-13.008, 8.196, 21.715], [-11.808, 7.362, 23.819], [-9.407, 8.196, 23.819], [-11.808, 4.861, 23.819], [-9.407, 5.695, 23.819], [-7.006, 6.529, 23.819], [-4.606, 7.362, 23.819], [-2.205, 8.196, 23.819], [-7.006, 4.028, 23.819], [-4.606, 4.861, 23.819], [-2.205, 5.695, 23.819], [0.196, 6.529, 23.819], [0.196, 4.028, 23.819]]}, "structure_relaxed_by_DFT": {"cell_angstrom": [[0.0, 5.002, 0.0], [-14.405, 0.0, 0.0], [0.0, 0.0, 29.319]], "elements": ["F", "F", "F", "F", "F", "F", "F", "F", "F", "Al", "Al", "Al", "Al", "Al", "Al", "F", "F", "F", "F", "F", "F", "F", "F", "F", "F", "F", "F", "F", "F", "F", "F", "F", "F", "Al", "Al", "Al", "Al", "Al", "Al", "F", "F", "F", "F", "F", "F", "F", "F", "F", "F", "F", "F", "F", "F", "F", "F", "F", "F", "Al", "Al", "Al", "Al", "Al", "Al", "F", "F", "F", "F", "F", "F", "F", "F", "F", "V", "V", "V", "V", "V", "V", "V", "V", "V", "V", "V", "V", "V", "V", "V", "V", "V", "V", "V", "V", "V", "V", "V", "V", "V", "V", "V", "V", "V", "V", "V", "V", "V", "V", "V", "V", "V", "V", "V", "V", "V", "V", "V", "V", "V", "V", "V", "V"], "positions_angstrom": [[-6.719, 2.199, 5.5], [-1.917, 2.199, 5.5], [-11.52, 2.199, 5.5], [-8.314, 0.629, 6.813], [-3.512, 0.629, 6.813], [-13.115, 0.629, 6.813], [-8.71, 3.173, 6.856], [-3.908, 3.173, 6.856], [-13.511, 3.173, 6.856], [-9.601, 4.584, 7.382], [-4.8, 4.584, 7.382], [-14.403, 4.584, 7.382], [-7.235, 2.1, 7.082], [-2.433, 2.1, 7.082], [-12.036, 2.1, 7.082], [-6.246, 3.596, 7.564], [-1.445, 3.596, 7.564], [-11.048, 3.596, 7.564], [-5.834, 0.99, 7.54], [-1.032, 0.99, 7.54], [-10.636, 0.99, 7.54], [-7.662, 2.004, 8.924], [-2.861, 2.004, 8.924], [-12.464, 2.004, 8.924], [-9.056, 4.514, 9.027], [-4.255, 4.514, 9.027], [-13.858, 4.514, 9.027], [-5.759, 2.928, 10.357], [-0.957, 2.928, 10.357], [-10.56, 2.928, 10.357], [-6.245, 0.427, 10.357], [-1.443, 0.427, 10.357], [-11.046, 0.427, 10.357], [-7.202, 1.911, 10.707], [-2.401, 1.911, 10.707], [-12.004, 1.911, 10.707], [-9.603, 4.412, 10.707], [-4.802, 4.412, 10.707], [0.0, 4.412, 10.707], [-8.161, 3.398, 11.053], [-3.355, 3.398, 11.045], [-12.958, 3.394, 11.055], [-8.656, 0.902, 11.043], [-3.854, 0.901, 11.046], [-13.456, 0.901, 11.051], [-5.24, 4.306, 12.418], [-0.454, 4.305, 12.414], [-10.073, 4.332, 12.419], [-6.785, 1.817, 12.447], [-2.019, 1.839, 12.484], [-11.57, 1.809, 12.476], [-8.122, 0.201, 13.892], [-3.344, 0.268, 13.977], [-12.9, 0.234, 13.89], [-8.666, 2.701, 13.819], [-3.836, 2.8, 14.015], [-13.426, 2.753, 13.918], [-9.58, 4.213, 14.11], [-4.825, 4.276, 14.128], [0.036, 4.255, 14.107], [-7.216, 1.735, 14.278], [-2.375, 1.76, 14.348], [-11.98, 1.729, 14.324], [-6.279, 3.28, 14.427], [-1.395, 3.266, 14.475], [-11.039, 3.258, 14.446], [-5.716, 0.798, 14.36], [-0.884, 0.752, 14.395], [-10.47, 0.725, 14.499], [-9.17, 3.901, 15.894], [-4.724, 4.402, 15.967], [-14.034, 4.254, 15.926], [-10.724, 6.502, 17.376], [-8.154, 7.404, 17.322], [-10.654, 4.052, 17.409], [-8.181, 5.037, 17.392], [-5.887, 5.737, 17.342], [-3.349, 6.524, 17.439], [-1.099, 7.277, 17.397], [-5.838, 8.133, 17.418], [-3.358, 3.922, 17.421], [-1.051, 4.885, 17.397], [-12.984, 5.715, 17.364], [-12.982, 8.1, 17.359], [-11.817, 7.359, 19.512], [-9.434, 8.226, 19.492], [-11.838, 4.858, 19.512], [-9.421, 5.728, 19.501], [-7.025, 6.543, 19.517], [-4.633, 7.338, 19.517], [-2.201, 8.168, 19.538], [-7.021, 4.045, 19.481], [-4.625, 4.838, 19.521], [-2.229, 5.669, 19.532], [0.184, 6.516, 19.501], [0.182, 4.012, 19.526], [-10.624, 6.529, 21.64], [-8.223, 7.362, 21.64], [-10.624, 4.028, 21.64], [-8.223, 4.861, 21.64], [-5.823, 5.695, 21.64], [-3.422, 6.529, 21.64], [-1.021, 7.362, 21.64], [-5.823, 8.196, 21.64], [-3.422, 4.028, 21.64], [-1.021, 4.861, 21.64], [-13.025, 5.695, 21.64], [-13.025, 8.196, 21.64], [-11.825, 7.362, 23.744], [-9.424, 8.196, 23.744], [-11.825, 4.861, 23.744], [-9.424, 5.695, 23.744], [-7.023, 6.528, 23.744], [-4.622, 7.362, 23.744], [-2.222, 8.196, 23.744], [-7.023, 4.027, 23.744], [-4.622, 4.861, 23.744], [-2.222, 5.695, 23.744], [0.179, 6.528, 23.744], [0.179, 4.027, 23.744]]}, "run_times": ["search of a film's placings with PET-MAD (120 atoms): 81 s on 16 vCPUs (AMD EPYC).", "r²SCAN+rVV10 relaxation of a slab, 5 runs (48 to 120 atoms): 77 to 387 s each on 16 vCPUs (AMD EPYC, Intel Xeon).", "r²SCAN+rVV10 levels of a slab (120 atoms): 100 s on 16 vCPUs (AMD EPYC)."]}